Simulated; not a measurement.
{"formula": "C17H19NO2", "space_group": "P2_1", "property": "relaxed structure and formation energy", "method": {"name": "r²SCAN+rVV10", "program": "dft", "known_error": "On molecular and organic crystals with hydrogen in our tests, none with a Hubbard U, it put 14 formation energies 0.1 eV per atom below their measured enthalpies, and made volumes 5% too small, on average. Its competing phases and elements may have used any of our builds. Put on one zero, their energies agreed within 0.13 meV per atom in nine of ten, but about one magnetic run in fifty ended in another state."}, "notes": ["The hull is built from a list of measured and predicted phases of these elements, in the same method. Most of those were relaxed by a learned potential and then loosely by DFT, which in a few left the potential's cell as it was.", "The formation energy leaves out zero-point energy, which matters with so much hydrogen, and in our tests those of compounds rich in N–H bonds lay 0.06 to 0.19 eV per atom below their measured enthalpies.", "The cohesive energy is relative to free atoms, and not to free molecules.", "An organic compound can lie far above the hull and still keep, since its bonds change only over high barriers.", "The groups are judged by their atoms' distances, and leave out bonds to metals.", "A label such as C1 counts that element's sites, in the structure's order.", "The formation energy is relative to graphite, H₂ molecules, O₂ molecules and N₂ molecules.", "Our list of phases has no other structure of this formula, so none was compared.", "In a crystal of molecules, the gap in r²SCAN+rVV10 was typically 35 to 45% narrower than by G₀W₀ in our tests."], "structure": {"cell": {"a": 5.878, "b": 18.05, "c": 6.15, "beta": 95.27}, "sites": [["C", "2a", -0.0055, 0, 0.475], ["C", "2a", 0.0076, 0.0812, 0.1754], ["C", "2a", 0.0142, 0.6619, 0.1507], ["C", "2a", 0.091, 0.7422, 0.503], ["C", "2a", 0.1175, 0.609, 0.0261], ["C", "2a", 0.1338, 0.6882, 0.3417], ["C", "2a", 0.1613, 0.8522, 0.8813], ["C", "2a", 0.2773, 0.7428, 0.6563], ["C", "2a", 0.3199, 0.7838, 0.8661], ["C", "2a", 0.3401, 0.5827, 0.0898], ["C", "2a", 0.3287, 0.9154, 0.9456], ["C", "2a", 0.3541, 0.6581, 0.4063], ["C", "2a", 0.4035, 0.3355, 0.8428], ["C", "2a", 0.4378, 0.3178, 0.0885], ["C", "2a", 0.4289, 0.901, 0.1819], ["C", "2a", 0.4591, 0.6061, 0.2814], ["C", "2a", 0.4696, 0.3956, 0.1865], ["H", "2a", -0.0091, 0.0426, 0.6003], ["H", "2a", 0.0613, 0.2753, 0.4928], ["H", "2a", 0.0375, 0.8442, 1.0008], ["H", "2a", 0.1113, 0.4533, 0.486], ["H", "2a", 0.0671, 0.8633, 0.7234], ["H", "2a", 0.1558, 0.1818, 0.9032], ["H", "2a", 0.1699, 0.9825, 0.4611], ["H", "2a", 0.2273, 0.3527, 0.7967], ["H", "2a", 0.2547, 0.9705, 0.9189], ["H", "2a", 0.2942, 0.7445, 0.9968], ["H", "2a", 0.3017, 0.2843, 0.1475], ["H", "2a", 0.2945, 0.886, 0.2853], ["H", "2a", 0.3205, 0.4311, 0.149], ["H", "2a", 0.4181, 0.5441, -0.015], ["H", "2a", 0.3714, 0.0857, 0.6667], ["H", "2a", 0.4206, 0.1752, 0.3141], ["H", "2a", 0.4397, 0.2877, 0.742], ["H", "2a", 0.4823, 0.4497, 0.7472], ["H", "2a", 0.4842, 0.8953, 0.6371], ["O", "2a", 0.1073, 0.5276, 0.7298], ["O", "2a", 0.1958, 0.1021, 0.2516], ["N", "2a", 0.4344, 0.6916, 0.5962]], "relaxed_in": "r²SCAN+rVV10", "before_relaxation": {"source": "a measured one from the Crystallography Open Database", "space_group": "P2_1", "cell": {"a": 6.015, "b": 18.256, "c": 6.235, "beta": 95.61}, "sites": [["C", "2a", 0.0053, 0, 0.4654], ["C", "2a", 0.0112, 0.0811, 0.1702], ["C", "2a", 0.0177, 0.6607, 0.1537], ["C", "2a", 0.0986, 0.7396, 0.5039], ["C", "2a", 0.1155, 0.608, 0.0301], ["C", "2a", 0.1381, 0.6863, 0.3424], ["C", "2a", 0.1707, 0.8476, 0.8823], ["C", "2a", 0.2806, 0.7397, 0.653], ["C", "2a", 0.3256, 0.7801, 0.8631], ["C", "2a", 0.3329, 0.5814, 0.0923], ["C", "2a", 0.3346, 0.9102, 0.9424], ["C", "2a", 0.353, 0.6566, 0.4039], ["C", "2a", 0.3987, 0.3316, 0.8521], ["C", "2a", 0.4378, 0.3141, 0.0949], ["C", "2a", 0.4394, 0.8968, 0.1738], ["C", "2a", 0.4524, 0.6048, 0.2796], ["C", "2a", 0.4719, 0.3907, 0.1913], ["H", "2a", 0.0022, 0.0378, 0.5766], ["H", "2a", 0.0307, 0.2693, 0.4935], ["H", "2a", 0.0688, 0.84, 0.9957], ["H", "2a", 0.0758, 0.4566, 0.4921], ["H", "2a", 0.0808, 0.8576, 0.7438], ["H", "2a", 0.1278, 0.1787, 0.8896], ["H", "2a", 0.1606, 0.9866, 0.4488], ["H", "2a", 0.2416, 0.346, 0.8106], ["H", "2a", 0.2713, 0.9604, 0.9156], ["H", "2a", 0.3029, 0.7454, 0.9833], ["H", "2a", 0.3161, 0.2851, 0.153], ["H", "2a", 0.3241, 0.8836, 0.2701], ["H", "2a", 0.3401, 0.4228, 0.1593], ["H", "2a", 0.3978, 0.5467, 0.0033], ["H", "2a", 0.4025, 0.0861, 0.6775], ["H", "2a", 0.4358, 0.1803, 0.3358], ["H", "2a", 0.4365, 0.289, 0.764], ["H", "2a", 0.4784, 0.4406, 0.7679], ["H", "2a", 0.4825, 0.8899, 0.6518], ["O", "2a", 0.0992, 0.5277, 0.7366], ["O", "2a", 0.1925, 0.1027, 0.2431], ["N", "2a", 0.434, 0.6896, 0.5924]]}}, "values": {"formation_energy_eV_per_atom": -0.163, "energy_above_hull_meV_per_atom": 139, "cohesive_energy_eV_per_atom": 4.93, "band_gap_eV": 3.06, "gap_is_direct": false, "least_direct_gap_eV": 3.09, "density_g_per_cm3": 1.38, "volume_Å3_per_atom": 8.33, "magnetic_order": "none", "covalent_groups_of_non_metals_per_formula_unit": {"C17H19NO2": 1}, "dimensions_of_bonding": 0, "is_polar": true, "nearest_neighbours_Å": {"H–N": 1.02, "C–H": 1.08, "C–O": 1.22, "C–N": 1.36, "C–C": 1.38}, "neighbours": {"C1": "3 H at 1.09 Å and 1 O at 1.43 Å", "C2": "2 O at 1.22 and 1.34 Å and 1 C at 1.47 Å", "C3, C4, C10 and C16": "1 H at 1.08 Å and 2 C at 1.38 to 1.43 Å (C–C–C 107 to 121°)", "C5 and C6": "3 C at 1.40 to 1.47 Å", "C7, C13, C15 and C17": "2 H at 1.09 Å (108 to 110° apart) and 2 C at 1.53 to 1.56 Å (C–C–C 94 to 103°)", "C8 and C12": "2 C at 1.38 to 1.49 Å and 1 N at 1.36 to 1.38 Å", "C9, C11 and C14": "1 H at 1.09 Å and 3 C at 1.49 to 1.55 Å", "H1, H2, H3, H4, H5, H6, H7, H8, H9, H10, H11, H12, H13, H14, H15, H17, H18 and H19": "1 C at 1.08 to 1.09 Å", "H16": "1 N at 1.02 Å, facing 1 O at 1.88 Å (N–H···O 149°)", "O1": "2 C at 1.34 and 1.43 Å (116° apart)", "O2": "1 C at 1.22 Å", "N": "1 H at 1.02 Å and 2 C at 1.36 and 1.38 Å (C–N–C 110°)"}, "lowest_mixture_of_other_formulas": [{"formula": "CH4", "space_group": "I-43m", "share_of_atoms": 0.385, "formation_energy_eV_per_atom": -0.258, "structure_is_from": "the Materials Project"}, {"formula": "C", "share_of_atoms": 0.359}, {"formula": "NH3·H2O", "space_group": "Pbca", "share_of_atoms": 0.179, "formation_energy_eV_per_atom": -0.675}, {"formula": "H2O", "space_group": "R-3", "share_of_atoms": 0.077, "formation_energy_eV_per_atom": -1.067, "structure_is_from": "the Materials Project"}], "energy_above_that_mixture_meV_per_atom": 139}, "measured": ["Measured at 100 K: a = 6.015 Å, b = 18.256 Å, c = 6.235 Å and β = 95.61° (Journal of the American Chemical Society, 2013; COD 4119343). The relaxed volume is 4.6% smaller. In the measured cell, the relaxed fractional coordinates put every atom but H within 0.11 Å of its measured place, and every H within 0.25 Å. A measured place of H is often rough, above all where it was found with X-rays, which hardly see H and put it too near the atom that it is bonded to."], "notes_on_the_results": {"notes": ["DFT reaches this structure both by itself and after a learned potential has taken the relaxation's first steps. No distortion of lower symmetry was looked for, except any that an order of spins or orbitals brings, so the crystal may be unstable against one.", "The strongest bonds, judged by their lengths, form separate C₁₇H₁₉O₂N groups, and the shortest contact between those is H–O at 1.88 Å. Between atoms other than H it is O–N at 2.80 Å.", "No moments survive from a start with parallel spins.", "The band gap is indirect, from the zone-boundary point k = (0.5, 0, −0.5) to the zone-boundary point k = (0.5, 0, 0). The least direct gap lies at the zone-boundary point k = (0.5, 0, 0). Here k is in the reciprocal axes of the conventional cell."]}, "run_times": {"relaxation_and_ground_state": ["The learned potential PET-MAD, first guess at the structure, which DFT may not use (78 atoms): 41 s on 4 vCPUs (Intel Xeon).", "r²SCAN+rVV10 single point, 2 runs (78 atoms, 16 k-points, spin-polarised): 27 to 30 s each on 16 vCPUs (AMD EPYC).", "r²SCAN+rVV10 relaxation, 4 runs (78 atoms): from 20 s (12 k-points, 5 steps) to 52 s (16 k-points, 13 steps) on 16 vCPUs (AMD EPYC), summing to 2.4 min.", "r²SCAN+rVV10 single point with band energies, 2 runs (78 atoms, 16 k-points): 23 s (bands at 44 k-points) and 45 s (bands at 64 k-points) on 16 vCPUs (AMD EPYC).", "Together these used 75 vCPU-minutes."]}}